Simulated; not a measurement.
{"formula": "FeCl2", "space_group": "C2/m", "property": "dielectric response", "method": {"name": "r²SCAN+U+rVV10 (U = 2.5 eV on Fe) finite displacements for the vibrations and the Born charges, by forces and Berry phases, and HSE06 perturbation theory for the electronic permittivity, at 0 K, in its magnetic order", "program": "dft", "known_error": "In our tests of this method on magnetic insulators in which HSE06 gave a value, most of them with a U, the electronic permittivity was typically 5% from the measured one (12 crystals, whose mean errors reached 10%), and the static one typically 7% (15, many measured at room temperature, whose mean errors reached 21%), but no tested crystal was made of layers or chains."}, "notes": ["Perturbation theory here doesn't take r²SCAN with spin, so the electronic permittivity is HSE06's, on the same structure.", "The indices and the reflectance, at normal incidence, hold well below the gap and above the vibrations, and the polarisability is by Clausius and Mossotti's relation. A single permittivity is a mean over directions, and the single index and the reflectance follow from the mean electronic permittivity. The principal indices are listed lowest first, and the birefringence is their spread.", "Tensors have x along a and y in the plane of a and b, and a Born tensor is that of the atom at its site's listed position, with a row for each direction of the field.", "The listed frequencies are harmonic, at Γ and transverse, with each degenerate set given once. Stability away from Γ wasn't calculated.", "The remaining notes are on the crystal's structure and ground state.", "In our tests on five chlorides and bromides, the gap in r²SCAN with a U was up to 1.5 eV too narrow.", "r²SCAN+U+rVV10 can choose the wrong magnetic order, or give one to a crystal that really has none.", "With a U, an order of the d orbitals can distort a crystal far more than it really does."], "caution": "The crystal's structure or ground state is in some doubt; see the notes after the results.", "structure": {"cell": {"a": 6.283, "b": 3.543, "c": 5.809, "beta": 90.01}, "sites": [["Fe", "2a", 0, 0, 0], ["Cl", "4i", 0.3343, 0, 0.7622]], "relaxed_in": "r²SCAN+U+rVV10 (U = 2.5 eV on Fe)", "starting_structure": "a calculated one from the Materials Project"}, "values": {"static_permittivity": 6.15, "electronic_permittivity": 3.36, "ionic_permittivity": 2.79, "refractive_index": 1.83, "principal_refractive_indices": [1.707, 1.881, 1.904], "birefringence": 0.197, "reflectance_below_the_gap": 0.086, "electronic_polarisability_Å3_per_formula_unit": 6.79, "static_permittivity_tensor": [[6.91, 0, -0.07], [0, 7.97, 0], [-0.07, 0, 3.57]], "electronic_permittivity_tensor": [[3.54, 0, 0.01], [0, 3.62, 0], [0.01, 0, 2.91]], "born_charges_e": [{"site": "Fe", "mean": 2.1, "tensor": [[2.33, 0, 0.07], [0, 2.59, 0], [0.04, 0, 1.38]]}, {"site": "Cl", "mean": -1.05, "tensor": [[-1.17, 0, -0.04], [0, -1.29, 0], [-0.02, 0, -0.69]]}], "infrared_active_frequencies_cm-1": [194, 196, 269], "permittivity_that_each_adds": [1.45, 1.11, 0.24], "other_optical_frequencies_cm-1": [117, 159, 251], "highest_polar_longitudinal_frequency_cm-1": 302}, "measured": ["Measured on FeCl2 (lawrencite, R-3m): refractive index 1.567 (at 589 nm, hexagonal crystal).", "Measured on FeCl2 (lawrencite, R-3m): refractive index 1.57 (at 589 nm).", "Measured on FeCl2 (lawrencite, R-3m): refractive index 1.567 (at 589 nm)."], "ground_state": {"method": "r²SCAN+U+rVV10", "program": "dft", "energy_above_hull_meV_per_atom": 0, "magnetic_order": "antiferromagnetic"}, "notes_on_the_results": {"notes": ["Light that passes straight through the layers has indices of 1.880 and 1.904, which differ by 0.023.", "For a field straight across the layers the static permittivity is 3.57. Of the 2.79 that the ions add to the mean permittivity, 1.45 comes from the vibration at 194 cm⁻¹ (kinetic energy 56% Fe and 44% Cl), 1.11 from that at 196 cm⁻¹ (56% Fe and 44% Cl) and 0.24 from that at 269 cm⁻¹ (56% Fe and 44% Cl). The polar vibrations' mean frequency, weighted by what each adds and taken over inverse squares, is 199 cm⁻¹.", "The lowest optical vibration's kinetic energy is 100% Cl, and the highest one's 56% Fe and 44% Cl.", "The structure's symmetry forbids piezoelectricity.", "For comparison, the crystal was relaxed again and calculated wholly in PBEsol, with a U of 3.5 eV on Fe, without dispersion forces. Its volume there is 7.3% larger. Its gap on the k-mesh is then 2.42 eV. That gives a mean electronic permittivity of 3.41 and a static one of 6.01, with the lowest vibration at 139 cm⁻¹. That relaxation, and any run in PBEsol with phonons or Berry phases, count in this record's times, but not in its values.", "The remaining notes are on the crystal's structure and ground state.", "The crystal's relaxation began in space group P-3m1 with 3 atoms in the primitive cell, and didn't keep that symmetry.", "Learned potentials relaxed some other structures of this formula and put them higher, and DFT didn't calculate them, so one may still be lower."]}, "run_times": {"this_property": ["r²SCAN+U+rVV10 finite-difference Γ-point phonons with their ground state (6 atoms, 128 k-points, spin-polarised): 4.3 min on 16 vCPUs (AMD EPYC).", "r²SCAN+U+rVV10 single point with Berry-phase polarisation, 4 runs (6 atoms, 192 k-points, spin-polarised): 11 to 26 s each on 4 vCPUs (Intel Xeon), summing to 85 s.", "r²SCAN+U+rVV10 single point with Berry-phase polarisation, 3 runs (6 atoms, 192 k-points, spin-polarised): 15 to 54 s each on 16 vCPUs, summing to 95 s.", "HSE06 single point (6 atoms, 30 k-points, spin-polarised): 57 s on 16 vCPUs (Intel Xeon).", "HSE06 DFPT permittivity and Born charges with their ground state (6 atoms, 30 k-points, further k-points of its own for the field's response, spin-polarised): 95 s on 16 vCPUs (Intel Xeon).", "PBEsol+U single point, 4 runs (6 atoms, spin-polarised): from 7 s (42 k-points, light settings) to 14 s (80 k-points) on 4 vCPUs (AMD EPYC), summing to 37 s.", "PBEsol+U search for the lowest filling of the orbitals, 2 runs (6 atoms, spin-polarised, light settings): 6 s (16 k-points) and 23 s (30 k-points) on 4 vCPUs (AMD EPYC).", "PBEsol+U relaxation, 2 runs (6 atoms, spin-polarised): 15 s (64 k-points, 2 steps) and 45 s (80 k-points, 9 steps) on 4 vCPUs (AMD EPYC).", "PBEsol+U relaxation (6 atoms, 288 k-points, spin-polarised, 2 steps): 16 s on 16 vCPUs (AMD EPYC).", "PBEsol+U single point with band energies, 2 runs (6 atoms, 288 k-points, spin-polarised): 9 s (bands at 58 k-points) and 16 s (bands at 230 k-points) on 16 vCPUs (AMD EPYC).", "PBEsol+U DFPT Γ-point phonons, permittivity and Born charges with their ground state (6 atoms, 128 k-points, 512-point k-mesh for the field's response in a reduced basis, 1,296-point k-mesh for the sum of the electric susceptibility, spin-polarised): 4.9 min on 16 vCPUs (Intel Xeon).", "Together these used 4.0 vCPU-hours."]}}